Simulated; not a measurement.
{"formula": "Ba6O5F", "space_group": "C2/m", "property": "surface energy and work function", "of": {"face": "(0 0 1)", "terminations": ["half a plane of Ba, with 3 O at 1.56 Å beneath it as cut", "half a plane of Ba, with O2F at 1.63 Å beneath it as cut"]}, "method": {"name": "r²SCAN on a slab", "program": "dft", "known_error": "In our r²SCAN tests, work functions were 0.2 eV too low on average and up to 0.7 (37 faces of 16 crystals), and five elements' mean surface energies within 21% of measurement; compounds' are untested."}, "notes": ["The surface stress is rough: in our test on one face of a metal, it went from 0.8 to 1.9 N/m with the mesh and the thickness.", "The cut leaves half of one plane on each side, and a face that ends in a whole plane can have very different values.", "The cut breaks 18.8 Ba–O (2.67 to 2.79 Å) and 3.8 Ba–F (2.84 to 2.87 Å) bonds per nm², for the two new faces together.", "The slab's two sides differ, so its energy and stress are their means, and any pair of numbers is in the order of the terminations.", "The slab is bare and stoichiometric. A learned potential (PET-OMat) chose its cut and starting positions, from which r²SCAN relaxed it, with its middle held. A reconstruction may have been missed, and no other thickness was tried."], "caution": "Some of these results are doubtful; see the notes after them.", "structure": {"cell": {"a": 6.778, "b": 11.761, "c": 6.774, "beta": 109.51}, "sites": [["Ba", "4i", 0.2412, 0, 0.7593], ["Ba", "8j", 0.2433, 0.1723, 0.2468], ["O", "2a", 0, 0, 0], ["O", "4g", 0, 0.3309, 0], ["O", "4h", 0, 0.1661, 0.5], ["F", "2d", 0, 0.5, 0.5]], "relaxed_in": "r²SCAN", "starting_structure": "a calculated one from the Alexandria database", "slab": {"atoms": 48, "thickness_A": 12.8, "surface_cell": {"a": 6.79, "b": 11.75, "gamma": 89.9}}}, "values": {"mean_surface_energy_J_per_m2": 0.61, "work_function_eV": [2.51, 2.72], "mean_tensile_surface_stress_averaged_over_directions_N_per_m": -0.1, "outer_atoms_move_out_from_slab_middle_A": [{"Ba": -0.1}, {"Ba": {"least": -0.14, "greatest": -0.02}}]}, "ground_state": {"method": "r²SCAN", "program": "dft", "energy_above_hull_meV_per_atom": 24, "magnetic_order": "none"}, "notes_on_the_results": {"notes": ["Those differ slightly, which adds to the error of any difference between the runs, and can by itself fail a check.", "Relaxing moves Ba atoms by up to 1.0 Å, so the values are of a face that has rearranged, and may no longer end as it was cut.", "Another cut of this face gives 0.58 J/m², as the mean of its two sides.", "The remaining notes are on the crystal's structure and ground state.", "The ground state's Fermi level lies about 0.7 eV above a gap of about 2.4 eV, with 1 electron between them for every 12 atoms."]}, "run_times": {"this_property": ["The learned potential PET-OMat, first guess at the structure, which DFT may not use (12 atoms): 9 s on 4 vCPUs (Intel Xeon).", "The learned potential PET-OMat, screening and relaxations of candidate slabs, 3 runs (at most 112 atoms): from 39 s (1 face) to 6.5 min (17 faces) on 16 vCPUs (AMD EPYC), summing to 8.5 min.", "r²SCAN relaxation in a fixed cell, 2 runs (48 atoms, 20 k-points, cell with vacuum, 5 steps): 70 to 90 s each on 16 vCPUs.", "r²SCAN single point, 4 runs (48 atoms, cell with vacuum): from 96 s (35 k-points) to 4.3 min (40 k-points) on 16 vCPUs (AMD EPYC), summing to 11 min.", "r²SCAN single point, 3 runs: from 41 s (12 atoms, 840 k-points) to 87 s (24 atoms, 440 k-points) on 16 vCPUs, summing to 3.0 min.", "r²SCAN relaxation in a fixed cell, 2 runs (48 atoms, 24 k-points, cell with vacuum): 12 min (5 steps) and 31 min (12 steps) on 16 vCPUs.", "Together these used 18 vCPU-hours.", "These runs were for 4 cuts of its faces together."]}}